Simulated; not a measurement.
{"formula": "Sr3SiO", "space_group": "Pnma", "property": "point defect", "of": {"defect": "N on O's site"}, "method": {"name": "r²SCAN+rVV10 supercell at one k-point, searched from several starting structures in PBEsol, relaxed in VASP, given its energies by single points in our DFT code, corrected for its size, and set against HSE06's band edges", "program": "VASP 6.6.1 for the supercells' structures, with our DFT code for their energies, our DFT code for the band edges and the permittivity, and pydefect 0.10.1 for the correction", "known_error": "Twenty-four acceptors' levels were 0.26 eV from measured ones on average, and mostly too deep; formation energies were 0.5 eV off for Schottky and Frenkel pairs, nearly all in halides, and a like calculation of neutral oxygen vacancies was 0.8 eV off. All those tests but the oxygen vacancies' had VASP's energies for the supercells, and not our DFT code's. The cells weren't relaxed again in our DFT code, which would usually change the energies only slightly."}, "notes": ["Only the nearest neighbours are listed, so longer bonds may be left out."], "caution": "Some of these results are doubtful; see the notes after them.", "values": {"host_band_gap_eV": 0.7, "stable_charges": [0, -1], "transition_levels": [{"charges": "0/-1", "above_valence_band_eV": 0.01, "below_conduction_band_eV": 0.7, "kind": "shallow acceptor"}], "formation_energy_with_fermi_level_at_valence_band_top_eV": {"0": 0.42, "-1": 0.42}, "formation_energy_with_fermi_level_in_mid_gap_eV": 0.07, "growth_for_these_energies": {"favours_the_defect": "most", "chemical_potentials_from_elements_at_0_K_eV": {"N": -2.25, "O": -6.2}, "in_equilibrium_with": ["elemental Sr", "solid Sr₂Si from the Materials Project", "solid Sr₅Si₂N₆ from the Materials Project"]}}, "structure": {"cell": {"a": 7.099, "b": 10.046, "c": 7.103}, "sites": [["Sr", "4c", 0.0069, 0.25, 0.0559], ["Sr", "8d", 0.2237, 0.0289, 0.7234], ["Si", "4c", 0.4811, 0.25, -0.0042], ["O", "4a", 0, 0, 0]], "relaxed_in": "r²SCAN+rVV10", "starting_structure": "a measured one from the Crystallography Open Database"}, "ground_state": {"method": "r²SCAN+rVV10", "program": "our DFT code", "energy_above_hull_meV_per_atom": 0, "magnetic_order": "none"}, "notes_on_the_results": {"notes": ["Charges from +1 to −1 were calculated, in a supercell of 60 atoms whose images lie 10.0 Å apart. There, at one mean-value k-point, away from Γ, VASP relaxed six defect structures with PBEsol, and then, with r²SCAN+rVV10, the best at each charge that the defect held. A relaxation stops, often at its first step in the second functional, once it is predicted to gain under 4 meV more in the first or 8 meV in the second, and that gain is counted. One that runs out of steps may have up to 50 meV left. The size correction (after Kumagai and Oba) uses a static permittivity of 24 to 28 by axis, from our DFT code's perturbation theory with r²SCAN. That functional gives this crystal a direct gap of only 0.50 eV, so the permittivity is a rough one, from a coarse k-mesh that avoids the points of high symmetry.", "Aligned by the mean electrostatic potential, HSE06's valence-band top lies 0.18 eV below r²SCAN+rVV10's, and its conduction-band bottom 0.06 eV above r²SCAN+rVV10's, whose gap is 0.47 eV with the supercell's settings. Unless it is said below, a deep level stays put while those edges move, so its depth changes by that edge's shift.", "The formation energies and levels are from single points in our DFT code with r²SCAN+rVV10, at the same k-point, on the structures that VASP relaxed: the perfect cell's and the defect's at a charge of −1. The elements' energies are our DFT code's too, as the chemical potentials are. The structures, the spins, the orbitals that decide which states count and the band masses are VASP's. So are r²SCAN's own gap and band edges above.", "The level (0/−1) is shallow: no deeper state of its hole was found by a search that began in PBEsol, and a hydrogen-like model with a calculated band mass of 0.25 free-electron masses binds it by under 0.01 eV.", "At a charge of −1, it has 6 Sr at 2.52 Å, where O had 6 Sr at 2.54 Å.", "N₂ and O₂ are taken as no richer than at 1000 K and 1 bar, and all else is at 0 K. With the Fermi level less than 0.28 eV below the conduction-band bottom its energy is below zero, so it would form until it had pushed the Fermi level back.", "The remaining notes are on the crystal's structure and ground state.", "In r²SCAN+rVV10, a gap as narrow as this crystal's is often half the real one, or less."]}, "run_times": {"this_property": ["Our DFT code, r²SCAN single point, 2 runs (20 atoms): 13 s (24 k-points) and 24 s (72 k-points) on 4 vCPUs (AMD EPYC).", "Our DFT code, r²SCAN single point with band energies (20 atoms, 54 k-points, bands at 74 k-points): 15 s on 16 vCPUs (AMD EPYC).", "Our DFT code, r²SCAN single point with band energies, 2 runs (20 atoms): 17 s (54 k-points, bands at 5 k-points) and 17 s (32 k-points, bands at 4 k-points) on 4 vCPUs (AMD EPYC).", "Our DFT code, HSE06 single point (20 atoms, 32 k-points): 62 s on 32 vCPUs (AMD EPYC).", "Our DFT code, r²SCAN DFPT permittivity and Born charges with their ground state (20 atoms, 3×3×3 k-mesh): 3.2 min on 16 vCPUs (AMD EPYC).", "Our DFT code, r²SCAN DFPT Γ-point phonons with their ground state (20 atoms, 3×3×3 k-mesh): 28 min on 16 vCPUs (AMD EPYC).", "pydefect, finite-size charge corrections, 5 runs: 2 to 3 s each on 4 vCPUs (AMD EPYC), summing to 14 s.", "Our DFT code, r²SCAN+rVV10 single point, 2 runs (60 atoms, 1 k-point): 28 s and 42 s (charged cell) on 4 vCPUs (Intel Xeon).", "Our DFT code, r²SCAN+rVV10 single point with band energies (20 atoms, 32 k-points, bands at 4 k-points): 36 s on 4 vCPUs (Intel Xeon).", "Its runs, timed or not, include those on the perfect crystal, and any on an element, but not those behind its hull of competing phases."]}}